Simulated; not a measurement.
{"formula": "AgCl", "space_group": "Fm-3m", "property": "the elastic constants, and the bulk, shear and Young's moduli", "method": {"name": "small strains, starting from the crystal as relaxed in PBE+D3", "program": "our DFT code", "run_in": "PBE+D3", "as_run": ["Our DFT code strained the relaxed crystal, in PBE+D3."], "in_general": "The cell is strained slightly along each independent direction, its atoms are relaxed, and the elastic constants are read from the stresses, in the ground state's own method and magnetic order. The moduli are Hill's means for a dense polycrystal at 0 K. They say how a perfect crystal gives at first, and nothing of when it yields or breaks. Our DFT code, VASP or ABINIT gives the forces and stresses, and our own scripts fit the constants to them. Outside our DFT code they also relax the atoms, and they correct VASP's stress for its cutoff."}, "notes": ["Our DFT code strained the relaxed crystal, in PBE+D3."], "caution": "Some of these results are doubtful; see the notes after them.", "structure": {"cell": {"a": 5.511}, "sites": [["Ag", "4a", 0, 0, 0], ["Cl", "4b", 0.5, 0.5, 0.5]], "relaxed_in": "PBE+D3", "starting_structure": "a measured one from the Crystallography Open Database"}, "values": {"bulk_modulus_in_GPa": 50, "shear_modulus_in_GPa": 8, "Young's_modulus_in_GPa": 22}, "notes_on_the_results": {"notes": ["Elastic constants in GPa (atoms relaxed under strains of about 1%): C₁₁ = 71.6, C₁₂ = 39.5, C₄₄ = 4.6.", "A polycrystal, by Hill's mean: bulk modulus 50.2 GPa, shear modulus 7.8 GPa, Young's modulus 22.3 GPa, Poisson's ratio 0.43. The crystal is so anisotropic that the mean is only a rough guide, since Reuss's and Voigt's bounds put the shear modulus between 6.5 and 9.2 GPa."]}, "run_times": {"this_calculation": ["Our DFT code, PBE+D3 relaxation in a fixed cell for the elastic constants, 2 runs (2 atoms, 11×11×11 k-mesh, 1 step): 2 s each on 4 vCPUs (Intel Xeon)."]}}